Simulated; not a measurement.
{"formula": "Zr4CrZn3", "space_group": "P4/mmm", "property": "relaxed structure and formation energy", "method": {"name": "r²SCAN", "program": "dft", "known_error": "On magnetic metals in our tests, it missed measured formation enthalpies by 0.08 eV per atom and volumes by 2% on average. Its competing phases and elements may have used any of our builds. Put on one zero, their energies agreed within 0.13 meV per atom in nine of ten, but about one magnetic run in fifty ended in another state."}, "notes": ["A learned potential took the relaxation's first steps, and DFT finished it. No distortion of lower symmetry was looked for, except any that an order of spins or orbitals brings, so the crystal may be unstable against one.", "The hull is built from a list of measured and predicted phases of these elements, in the same method. Most of those were relaxed by a learned potential and then loosely by DFT, which in a few left the potential's cell as it was.", "In our tests the cohesive energies of 22 transition metals missed by 0.4 eV per atom on average, and a compound carries its elements' errors in proportion.", "The states at the Fermi level are averaged over about 0.1 eV.", "A label such as Zr1 counts that element's sites, in the structure's order.", "Our list of phases has no other structure of this formula, so none was compared.", "r²SCAN puts the magnetic metals Cr, Fe and Co too low in energy beside many of their compounds, so one that has been made can seem unstable, most of all where that element is among its competing phases. In our tests, the formation energies of CoSb, Co₂P, Zr₂Co, HfCo₂, FeGe, FeSi and Cr₃Si lay about 0.1 to 0.2 eV per atom above measured ones, but those of Pt's alloys with Cr or Fe (CrPt₃, FePt, FePt₃ and Fe₃Pt) lay about as far below.", "r²SCAN can give a metal moments that are too large, or that the real one lacks, and can choose the wrong order."], "caution": "Some of these results are doubtful; see the notes after them.", "structure": {"cell": {"a": 3.297, "c": 13.49}, "sites": [["Zr", "2g", 0, 0, 0.1236], ["Zr", "2g", 0, 0, 0.3748], ["Cr", "1c", 0.5, 0.5, 0], ["Zn", "1d", 0.5, 0.5, 0.5], ["Zn", "2h", 0.5, 0.5, 0.2506]], "relaxed_in": "r²SCAN", "before_relaxation": {"source": "a calculated one from the Alexandria database", "space_group": "P4/mmm", "cell": {"a": 3.32, "c": 13.309}, "sites": [["Zr", "2g", 0, 0, 0.1164], ["Zr", "2g", 0, 0, 0.3723], ["Cr", "1c", 0.5, 0.5, 0], ["Zn", "1d", 0.5, 0.5, 0.5], ["Zn", "2h", 0.5, 0.5, 0.2459]]}}, "values": {"formation_energy_eV_per_atom": -0.187, "energy_above_hull_meV_per_atom": 55, "cohesive_energy_eV_per_atom": 4.02, "band_gap_eV": 0.0, "states_at_fermi_level_per_eV_per_atom": 0.54, "unenhanced_sommerfeld_coefficient_mJ_per_K2_per_mol_of_atoms": 1.27, "density_g_per_cm3": 6.94, "volume_Å3_per_atom": 18.33, "magnetic_order": "ferromagnetic", "kind_of_order_is_decided_in_this_method": false, "net_moment_μB_per_formula_unit": 1.55, "dimensions_of_bonding": 3, "is_polar": false, "nearest_neighbours_Å": {"Zr–Cr": 2.87, "Zr–Zn": 2.87}, "neighbours": {"Zr1": "4 Cr at 2.87 Å, 4 Zn at 2.89 Å and 6 Zr (4 at 3.30, 1 at 3.33 and 1 at 3.39 Å)", "Zr2": "8 Zn (4 at 2.87 and 4 at 2.88 Å) and 6 Zr (4 at 3.30, 1 at 3.38 and 1 at 3.39 Å)", "Cr": "8 Zr at 2.87 Å, 4 Cr at 3.30 Å and 2 Zn at 3.38 Å", "Zn1": "8 Zr at 2.88 Å and 6 Zn (4 at 3.30 and 2 at 3.36 Å)", "Zn2": "8 Zr (4 at 2.87 and 4 at 2.89 Å), 5 Zn (4 at 3.30 and 1 at 3.36 Å) and 1 Cr at 3.38 Å"}, "lowest_mixture_of_other_formulas": [{"formula": "ZrZn", "space_group": "Pm-3m", "share_of_atoms": 0.75, "formation_energy_eV_per_atom": -0.322, "structure_is_from": "the Materials Project"}, {"formula": "Cr", "share_of_atoms": 0.125}, {"formula": "Zr", "share_of_atoms": 0.125}], "energy_above_that_mixture_meV_per_atom": 55}, "notes_on_the_results": {"notes": ["The formation energy is relative to ω-Zr (lower in r²SCAN than its usual form), antiferromagnetic bcc Cr and hcp Zn.", "The magnetic order is undecided, since the lowest states are too close to rank with confidence."]}, "run_times": {"relaxation_and_ground_state": ["The learned potential PET-OMat, first guess at the structure, which DFT may not use (8 atoms): 9 s on 4 vCPUs (AMD EPYC).", "r²SCAN single point, 9 runs: from 9 s (8 atoms, 256 k-points, light settings) to 39 s (32 atoms, 16 k-points, spin-polarised) on 4 vCPUs (AMD EPYC), summing to 3.4 min.", "r²SCAN single point, 7 runs (spin-polarised): from 13 s (16 atoms, 128 k-points, light settings) to 65 s (32 atoms, 200 k-points) on 16 vCPUs (AMD EPYC), summing to 3.1 min.", "r²SCAN relaxation, 5 runs (spin-polarised): from 15 s (8 atoms, 256 k-points, 6 steps) to 74 s (32 atoms, 72 k-points, 4 steps) on 16 vCPUs, summing to 4.2 min.", "r²SCAN relaxation (8 atoms, 256 k-points, 5 steps): 21 s on 4 vCPUs (AMD EPYC).", "r²SCAN single point with band energies (8 atoms, 800 k-points, bands at 169 k-points, spin-polarised): 21 s on 16 vCPUs (AMD EPYC).", "Together these used 2.3 vCPU-hours."]}}